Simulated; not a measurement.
{"formula": "GeSeS", "space_group": "P2_1/c", "property": "point defect", "of": {"defect": "Se on S's site"}, "method": {"name": "HSE06 supercell at one k-point, with the atoms held where r²SCAN+rVV10 left them after a search in PBEsol, and corrected for its size", "program": "VASP 6.6.1, with our DFT code for the band gap and the permittivities, and pydefect 0.10.1 for the correction", "known_error": "This sort of defect wasn't checked systematically, but donors' levels deeper than 0.1 eV were 0.3 eV from measured ones on average, and anion vacancies' 0.5 eV; it binds localised holes less deeply than our study in r²SCAN, by up to 2 eV in the widest gaps."}, "notes": ["Charges from +2 to −2 were calculated, in a supercell of 48 atoms whose images lie 11.5 Å apart. There, at one mean-value k-point, away from Γ, VASP relaxed 16 defect structures with PBEsol, and then, with r²SCAN+rVV10, the best at each charge that the defect held. A relaxation stops, often at its first step in the second functional, once it is predicted to gain under 4 meV more in the first or 8 meV in the second, and that gain is counted. One that runs out of steps may have up to 50 meV left. The size correction (after Kumagai and Oba) uses a static permittivity of 5.7 to 8.2 by axis.", "An electron that might trap itself beside it wasn't sought. Only the nearest neighbours are listed, so longer bonds may be left out.", "The remaining notes are on the crystal's structure and ground state.", "The gap in r²SCAN+rVV10 is typically 20 to 30% too narrow, by our tests."], "caution": "Some of these results are doubtful; see the notes after them.", "structure": {"cell": {"a": 6.207, "b": 8.434, "c": 5.989, "beta": 99.86}, "sites": [["Ge", "4e", 0.1269, 0.1388, 0.1275], ["Se", "4e", 0.2529, 0.6076, 0.5073], ["S", "4e", 0.2533, 0.1385, 0.4985]], "relaxed_in": "r²SCAN+rVV10", "starting_structure": "a calculated one, made by putting other elements into a structure from the Materials Project or the Crystallography Open Database and relaxing it with the learned potential PET-OMat"}, "values": {"host_band_gap_eV": 2.61, "stable_charges": [0], "transition_levels": []}, "ground_state": {"method": "r²SCAN+rVV10", "program": "our DFT code", "energy_above_hull_meV_per_atom": 7, "magnetic_order": "none"}, "notes_on_the_results": {"notes": ["VASP then ran HSE06 on three of the defect's structures and on the perfect cell, with the atoms held. Those are the states that were stable in r²SCAN or might become so, and the hybrid hasn't tested any other charge. The valence-band top is the perfect cell's highest level, moved by r²SCAN's step from its k-point to the true top, and the gap of 2.6 eV is HSE06's by our DFT code.", "The defect is neutral at every Fermi level, with no level found in the gap. No positive state was found to be stable in the gap (though the crossing (+1/0) lies only 0.02 eV inside the valence band). No negative state was found to be stable in the gap.", "Counting from the valence-band top, the study from r²SCAN+rVV10's energies, in the same gap, has (+1/0) at 0.16 eV. That study's energy at a charge of +1 isn't plain r²SCAN's, whose self-interaction tends to spread a carrier. The trapped hole's energy is taken from its orbital, as calculated in the same structure without that carrier.", "At a charge of 0, it has 2 Ge at 2.35 Å, where S had 2 Ge at 2.23 Å.", "HSE06 often makes so wide a gap too narrow, by a few tenths of an eV or, in the widest, by over 2 eV, so levels may lie further from one edge or both than is given, and one just inside the true gap may be missed."]}, "run_times": {"this_property": ["Our DFT code, r²SCAN single point, 2 runs (12 atoms): 9 s (36 k-points) and 17 s (126 k-points) on 4 vCPUs (AMD EPYC).", "Our DFT code, r²SCAN single point with band energies, 2 runs (12 atoms, 36 k-points): 8 s (bands at 56 k-points) and 12 s (bands at 95 k-points) on 16 vCPUs (AMD EPYC).", "Our DFT code, r²SCAN single point with band energies, 3 runs (12 atoms): from 13 s (36 k-points, bands at 30 k-points) to 17 s (60 k-points, bands at 4 k-points) on 4 vCPUs (AMD EPYC), summing to 46 s.", "Our DFT code, HSE06 single point with band energies (12 atoms, 45 k-points, bands at 6 k-points): 2.6 min on 16 vCPUs (AMD EPYC).", "Our DFT code, r²SCAN DFPT Γ-point phonons, permittivity and Born charges with their ground state (12 atoms, 60 k-points, further k-points of its own for the field's response): 53 s on 16 vCPUs (AMD EPYC).", "pydefect, finite-size charge corrections, 22 runs: 2 to 5 s each on 4 vCPUs (AMD EPYC), summing to 61 s.", "Its runs, timed or not, include those on the perfect crystal, and the semilocal search for the defect's structures."]}}